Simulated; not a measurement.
{"formula": "Ca2P2O7·2H2O", "space_group": "P-1", "property": "lattice thermal conductivity", "of": {"temperature_K": 300}, "method": {"name": "the phonons' Boltzmann equation with three-phonon, four-phonon and isotope scattering, and wave-like tunnelling between branches, on forces from r²SCAN", "program": "The DFT code, and phono3py 4.13, with our own scripts for the force constants, the four-phonon rates and the isotopes' scattering", "known_error": "In our test of r²SCAN near 300 K on 44 crystals that are bonded in three dimensions, it lay typically 13% above single crystals' measured values and 50% above polycrystals', and one in ten was off by a factor of 2. None of those was a metal or a magnet, or held hydrogen. Our first tests had four-phonon rates from the quartic constants alone. With this record's method, on r²SCAN's or r²SCAN+rVV10's forces from the DFT code, 68 crystals' conductivities near 300 K lay a median of 12% above their measured values, and missed them by a factor of 1.3 on average. Most of those have no molecular ion."}, "notes": ["The conductivity is a mean over directions, for the perfect lattice as it is at 0 K, whether or not that survives to this temperature.", "The force constants were fitted to the forces in 142 randomly displaced supercells, with Born charges found by perturbation theory with r²SCAN.", "The strongest bonds set the cubic forces' share, which says little of a loosely held atom.", "The carriers' medians are weighted by the heat that each mode carries, and that of the free path needn't be the product of the other two. These medians follow whichever modes still carry the heat, so more scattering can raise them.", "Branches are counted from the lowest at each wavevector.", "The phonons' mesh has 175 wavevectors, and a listed mode's share of the heat is that of all its equivalent wavevectors together. The modes nearest Γ also stand for the longer waves that the mesh misses, so their shares, and those of the lowest frequencies, depend on the mesh.", "Tunnelling between branches is in the conductivity, and is left out of the shares of the heat and of the medians.", "Hydrogen's zero-point motion is large, and its effect on the force constants is left out. In our test, r²SCAN gave LiH 1.5 times its measured conductivity, and NaH 3 times a pressed pellet's.", "An element's sites are numbered in the order in which the structure lists them.", "Wavevectors q are in the reciprocal axes of the conventional cell.", "The remaining notes are on the crystal's structure and ground state.", "The gap in r²SCAN is typically 20 to 30% too narrow, by our tests."], "structure": {"cell": {"a": 6.679, "b": 7.322, "c": 8.213, "alpha": 85.09, "beta": 77.26, "gamma": 72.56}, "sites": [["Ca", "2i", 0.1905, 0.2523, 0.0057], ["Ca", "2i", 0.2384, 0.6404, 0.2565], ["H", "2i", 0.1646, 0.2729, 0.5224], ["H", "2i", 0.1919, 0.0893, 0.6356], ["H", "2i", 0.1735, 0.0533, 0.3544], ["H", "2i", 0.3995, 0.9863, 0.2432], ["P", "2i", 0.2406, 0.5078, 0.6864], ["P", "2i", 0.3334, 0.7879, 0.8534], ["O", "2i", 0.0222, 0.5118, 0.7992], ["O", "2i", 0.101, 0.1673, 0.5615], ["O", "2i", 0.1588, 0.7605, -0.0008], ["O", "2i", 0.2483, 0.9996, 0.2444], ["O", "2i", 0.248, 0.4783, 0.5061], ["O", "2i", 0.2762, 0.7165, 0.6919], ["O", "2i", 0.3221, 0.9975, 0.8152], ["O", "2i", 0.4108, 0.3627, 0.7637], ["O", "2i", 0.4427, 0.3306, 0.1296]], "relaxed_in": "r²SCAN", "starting_structure": "a measured one from the Crystallography Open Database"}, "values": {"conductivity_W_per_m_K": 2.2, "conductivity_by_axis_W_per_m_K": {"a": 2.8, "b": 2.0, "c": 2.1}, "principal_conductivities_W_per_m_K": [1.9, 2.0, 2.8], "isotopically_pure_conductivity_W_per_m_K": 2.2, "conductivity_in_100_nm_grains_W_per_m_K": 1.9, "conductivity_by_axis_within_one_100_nm_grain_W_per_m_K": {"a": 2.3, "b": 1.8, "c": 1.8}, "frequency_below_which_heat_is_carried_in_100_nm_grains_cm-1": {"50%": 65, "90%": 191}, "percent_of_heat_by_the_lowest_three_branches_in_100_nm_grains": 72, "lattice_thermal_diffusivity_mm2_per_s": 1.0, "isochoric_heat_capacity_MJ_per_m3_K": 2.2, "heat_carriers": {"median_free_path_nm": 17, "median_speed_km_per_s": 3.1, "median_lifetime_ps": 4.4, "percent_of_heat_capacity_that_carries_half_the_heat": 0.73}, "frequency_below_which_heat_is_carried_cm-1": {"50%": 59, "90%": 170}, "percent_of_heat_by_frequency_cm-1": {"0 to 25": 6, "25 to 50": 30, "50 to 75": 33, "75 to 100": 11, "100 to 125": 5, "125 to 150": 3, "150 to 175": 3, "175 to 200": 2, "200 to 225": 2, "225 to 250": 1, "over 250": 5}, "percent_of_heat_by_branch": {"1": 28, "2": 30, "3": 20, "4": 3, "5": 2, "6": 1, "7 to 102": 16}, "modes_that_carry_the_most_heat": [{"branch": 3, "at": "q = (1/7, 0, 0)", "equivalent_wavevectors": 2, "frequency_cm-1": 51, "speed_km_per_s": 6.4, "lifetime_ps": 8.8, "percent_of_heat": 4.1}, {"branch": 2, "at": "q = (0, 0, 1/5)", "equivalent_wavevectors": 2, "frequency_cm-1": 27, "speed_km_per_s": 3.7, "lifetime_ps": 22, "percent_of_heat": 4.0}, {"branch": 1, "at": "q = (0, 0, 1/5)", "equivalent_wavevectors": 2, "frequency_cm-1": 24, "speed_km_per_s": 2.9, "lifetime_ps": 29, "percent_of_heat": 3.2}, {"branch": 1, "at": "q = (1/7, 0, 0)", "equivalent_wavevectors": 2, "frequency_cm-1": 22, "speed_km_per_s": 2.8, "lifetime_ps": 26, "percent_of_heat": 2.3}, {"branch": 2, "at": "q = (1/7, 0, 0)", "equivalent_wavevectors": 2, "frequency_cm-1": 27, "speed_km_per_s": 3.5, "lifetime_ps": 15, "percent_of_heat": 2.0}, {"branch": 1, "at": "q = (1/7, 0, 1/5)", "equivalent_wavevectors": 2, "frequency_cm-1": 31, "speed_km_per_s": 3.3, "lifetime_ps": 16, "percent_of_heat": 2.0}, {"branch": 1, "at": "q = (1/7, 1/5, 0)", "equivalent_wavevectors": 2, "frequency_cm-1": 34, "speed_km_per_s": 3.4, "lifetime_ps": 12, "percent_of_heat": 2.0}, {"branch": 1, "at": "q = (0, 1/5, 0)", "equivalent_wavevectors": 2, "frequency_cm-1": 32, "speed_km_per_s": 3.6, "lifetime_ps": 10, "percent_of_heat": 2.0}], "heat_capacity_weighted_anharmonic_linewidth_percent_of_frequency": 3.0, "cubic_forces_at_classical_thermal_displacements_percent_of_harmonic": 15, "four_phonon_percent_of_heat_carrying_phonons_scattering": 7, "tunnelling_percent_of_conductivity": 23}, "ground_state": {"method": "r²SCAN", "program": "dft", "energy_above_hull_meV_per_atom": 6, "magnetic_order": "none"}, "notes_on_the_results": {"notes": ["The isotopes' scattering is by Tamura's formula, with each atom's density of modes from our own sum over 9,803 wavevectors, in place of phono3py's widths.", "The four-phonon rates are our own sum of the golden rule. Beside the quartic constants, their amplitude has the cubic ones in second order, which cancel much of the quartic term where stiff bonds swing.", "Resonances, which the three-phonon rates already count, are subtracted from the four-phonon ones, and a rate that then falls below zero is set to zero.", "The direction of the lowest principal value lies 12° from the normal to a and c.", "The conductivity would be 7% higher without four-phonon scattering, and unchanged in the relaxation-time approximation.", "Our own correction for the longest sound waves, which phono3py's mesh samples poorly, gives 14% of the conductivity.", "The grains' walls are taken to scatter every phonon. The conductivity in grains includes 0.51 W/(m K) of tunnelling, which was calculated again with the walls' scattering added to the modes' widths. The values by axis within one grain include tunnelling.", "Tunnelling isn't calculated again for the mean values without four-phonon scattering and with one isotope of each element, but is held at 0.51 W/(m K).", "By the fitted force constants, the lowest optical mode at Γ is 89 cm⁻¹, with 52% of its kinetic energy on O, 25% on Ca (20% on Ca2) and 22% on P (12% on P1 and 10% on P2); and the lowest mode of the waves that double the cell, at q = (0, 0, 1/2), is 48 cm⁻¹, moving the atoms mostly along a, with 47% of its kinetic energy on O, 31% on Ca (18% on Ca1 and 13% on Ca2) and 21% on P (12% on P2). A mode can be low because its atoms are heavy, so these shares needn't show which atom is held most loosely.", "A separate calculation of its harmonic spectrum, by frozen waves, found no imaginary mode at its own wavevectors."]}, "run_times": {"this_property": ["Drawing of randomly displaced supercells: 7 s on 4 vCPUs (AMD EPYC).", "r²SCAN single point, 144 runs: from 5 s (102 atoms, 4 k-points) to 53 s (170 atoms, 4 k-points) on 16 vCPUs, summing to 38 min.", "r²SCAN single point, 2 runs (102 atoms, 2 k-points): 27 s each on 4 vCPUs (Intel Xeon).", "r²SCAN DFPT permittivity and Born charges with their ground state (34 atoms, 32 k-points, further k-points of its own for the field's response): 22 s on 16 vCPUs (Intel Xeon).", "phono3py and our own script, phonon Boltzmann transport with three-phonon scattering and randomly sampled four-phonon processes, after a fit of force constants to given forces (34 atoms, 175 three-phonon q-points): 35 min on 60 vCPUs (Intel Xeon).", "Together these used 46 vCPU-hours."]}}